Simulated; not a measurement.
{"formula": "AuZnGa2", "space_group": "P2_1/m", "property": "orbital make-up of the electronic states", "method": {"name": "r²SCAN, with Löwdin's projections of the states", "program": "our DFT code", "known_error": "In our tests on 61 crystals, our DFT code and VASP agreed within 0.05 eV on a centre and 1 point on a share nine times in ten, but another choice of orbitals often changes a share by 10 to 60% of itself, and typically moves a centre by 0.1 eV, or by 0.3 for an early metal's d and 0.7 for a metal's p."}, "notes": ["Our DFT code projects the states on free atoms' orbitals, made orthogonal by Löwdin's method, and our own script averages over energy, so counts and shares are approximate.", "A shell's centre is the mean energy of the middle 80% of its filled states, over all its element's atoms, and its marks are the means around their 10% and 90% points. Its count includes its share of the bonds, so a formally empty shell has one too.", "In our tests against measurement (in arXiv:1505.05245 and arXiv:2007.11150), r²SCAN put the d states of Zn and Cd 1.6 to 3.2 eV too high.", "Energies are from the Fermi level, and states are counted down to −12 eV, or −17 for Zn 3d, Ga 4s and Ga 4p. A shell may have gaps between its marks, so its centre is a mean and needn't be a level. Weight in a distant band can pull a mark far out, and the centre too.", "Densities of states are of both spins, and are converged to about 5%, except beside narrow peaks and in dips. Those at the Fermi level are averaged over about 0.1 eV, so beside a steep edge they take in its tail.", "The rest of the states lies in shells that aren't named, such as most elements' outer s, or in no orbital, as between the atoms. Most metals' empty p shells aren't projected on, so their neighbours' counts and shares take in part of that weight.", "These states are calculated without spin–orbit coupling, which would split Au 5d."], "values": {"filled_shells": {"Au 5d": {"electrons_per_atom": 9.5, "centre_eV": -5.79, "lower_mark_eV": -7.3, "upper_mark_eV": -4.3}, "Zn 3d": {"electrons_per_atom": 10.0, "centre_eV": -7.66, "lower_mark_eV": -8.0, "upper_mark_eV": -6.8}, "Ga 4s": {"electrons_per_atom": 1.3, "centre_eV": -6.56, "lower_mark_eV": -10.1, "upper_mark_eV": -1.8}, "Ga 4p": {"electrons_per_atom": 2.4, "centre_eV": -4.05, "lower_mark_eV": -8.7, "upper_mark_eV": -0.7}}, "states_at_the_fermi_level_per_eV_per_atom": 0.25, "mean_states_per_eV_per_atom_in_ranges_from_the_fermi_level": {"−1.5 to 0 eV": 0.3, "−0.3 to 0 eV": 0.26, "0 to 0.3 eV": 0.23, "0 to 1.5 eV": 0.27}, "shares_at_the_fermi_level_percent": {"Ga 4p": 56, "Ga 4s": 12, "Au 5d": 6, "Zn 3d": 1, "the rest": 25}, "states_at_the_fermi_level_per_eV_per_atom_of_its_element": {"Au 5d": 0.062, "Zn 3d": 0.007, "Ga 4s": 0.059, "Ga 4p": 0.28}}, "structure": {"cell": {"a": 3.947, "b": 7.923, "c": 4.75, "beta": 110.68}, "sites": [["Au", "2e", 0.1888, 0.25, 0.4107], ["Zn", "2e", 0.8726, 0.25, 0.8339], ["Ga", "4f", 0.3586, 0.5377, 0.7266]], "relaxed_in": "r²SCAN", "starting_structure": "a calculated one from the Alexandria database"}, "ground_state": {"method": "r²SCAN", "program": "our DFT code", "energy_above_hull_meV_per_atom": 68, "magnetic_order": "none"}, "notes_on_the_results": {"notes": ["Within 1.5 eV of the Fermi level the density of states, per eV and atom and averaged over about 0.1 eV, is highest (0.35) at −0.85 eV. Within 1.5 eV of the Fermi level it is lowest (0.20) at +0.40 eV."]}, "run_times": {"this_property": ["Our DFT code, r²SCAN single point with density of states (8 atoms, 400 k-points, 2,430-point k-mesh for the density of states): 28 s on 16 vCPUs (AMD EPYC)."]}}